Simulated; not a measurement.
{"formula": "Ba2In2Se5", "space_group": "Pbca", "property": "relaxed structure and ground state", "method": {"name": "vdW-DF2", "program": "VASP 6.6.1", "in_general": "The crystal is relaxed with density functional theory in VASP, a plane-wave PAW code, using vdW-DF2, a nonlocal van der Waals functional, with spin. DFT starts from a learned potential's guess (PET-MAD or PET-OMat) where that lies near the starting structure, and from the starting structure too where the guess goes far. A few collinear magnetic orders are tried wherever a moment survives, and the relaxation keeps the starting symmetry unless such an order lowers it. All this is at 0 K, for perfectly ordered crystals, without zero-point energy, spin–orbit coupling or a Hubbard U. VASP gives the energies, forces and stresses, and our own optimiser moves the atoms and the cell, with the stress corrected for the finite cutoff."}, "values": {"volume_Å3_per_atom": 34.54, "density_g_per_cm3": 4.8, "formation_energy_eV_per_atom": -1.32, "band_gap_eV": 1.04, "least_direct_gap_eV": 1.04, "magnetic_order": "none"}, "structure": {"cell": {"a": 12.753, "b": 14.177, "c": 13.755}, "sites": [["Ba", "8c", 0.0028, 0.1954, 0.0262], ["Ba", "8c", 0.251, 0.6902, 0.7482], ["In", "8c", 0.0578, 0.5512, 0.1991], ["In", "8c", 0.2286, 0.0286, 0.4678], ["Se", "8c", 0.0037, 0.7285, 0.2213], ["Se", "8c", 0.0708, 0.5727, 0.8909], ["Se", "8c", 0.0879, 0.0251, 0.8803], ["Se", "8c", 0.2369, 0.0408, 0.1482], ["Se", "8c", 0.241, 0.2138, 0.4912]], "relaxed_in": "vdW-DF2", "starting_structure": "a measured one from the Crystallography Open Database", "before_relaxation": {"space_group": "Pbca", "cell": {"a": 12.225, "b": 13.657, "c": 13.182}, "sites": [["Ba", "8c", 0.0049, 0.1926, 0.0299], ["Ba", "8c", 0.2496, 0.6904, 0.744], ["In", "8c", 0.0602, 0.5511, 0.1957], ["In", "8c", 0.2281, 0.0267, 0.4651], ["Se", "8c", 0.0022, 0.7264, 0.2174], ["Se", "8c", 0.0675, 0.5734, 0.8928], ["Se", "8c", 0.0906, 0.0261, 0.876], ["Se", "8c", 0.2334, 0.0431, 0.1449], ["Se", "8c", 0.2403, 0.2113, 0.4874]]}}, "measured": ["Measured at an unlisted temperature: a = 12.225 Å, b = 13.657 Å and c = 13.182 Å (Eisenmann and Hofmann, Zeitschrift für anorganische und allgemeine Chemie 580, 151, 1990; COD 1539701). The relaxed volume is 13.0% larger. In the measured cell, the relaxed fractional coordinates put every atom within 0.07 Å of its measured place."], "notes_on_the_results": {"notes": ["Relaxed Ba₂In₂Se₅: space group Pbca, 72 atoms in the primitive cell, 34.54 Å³ per atom, 4.80 g/cm³", "Neighbours: Ba1 has 8 Se (7 at 3.32 to 3.60 and 1 at 4.07 Å). Ba2 has 8 Se (7 at 3.38 to 3.61 and 1 at 4.06 Å) [1 more Se at 4.80 Å]. In1 and In2 have 4 Se at 2.62 to 2.74 Å [InSe₄, with angles of 94 to 128°]. Se1 and Se5 have 1 In at 2.62 to 2.65 Å and 4 Ba at 3.34 to 3.61 Å. Se2 has 2 In at 2.69 and 2.70 Å (107° apart) and 2 Ba at 3.45 and 3.60 Å. Se3 has 2 In at 2.74 Å (114° apart) and 3 Ba (1 at 3.32, 1 at 3.57 and 1 at 3.61 Å). Se4 has 2 In at 2.71 Å (96° apart) and 3 Ba (1 at 3.56, 1 at 4.06 and 1 at 4.07 Å).", "Formation energy: −1.320 eV per atom, from bcc Ba (space group Im-3m), tetragonal In (space group I4/mmm) and trigonal Se (space group P3_121).", "Magnetism: no moments survive from a start with parallel spins.", "Band gap (vdW-DF2): 1.04 eV, direct, at Γ."]}, "run_times": {"this_calculation": ["The learned potential PET-MAD, first guess at the structure, which DFT may not use (72 atoms): 16 s on 4 vCPUs (Intel Xeon).", "VASP, vdW-DF2 single point, 2 runs (72 atoms): 26 min (2 k-points, spin-polarised, light settings) and 50 min (3×3×3 k-mesh) on 32 vCPUs.", "The learned potential PET-OMat, finite-difference Hessian to precondition DFT's relaxation (72 atoms): 18 s on 4 vCPUs (Intel Xeon).", "VASP, vdW-DF2 relaxation (72 atoms, 2 k-points, 4 steps): 66 min on 32 vCPUs (Intel Xeon).", "VASP, vdW-DF2 single point with band energies (72 atoms, 4 k-points, bands at 55 k-points): 3.5 h on 32 vCPUs (AMD EPYC).", "Together these used 188 vCPU-hours."]}}